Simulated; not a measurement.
{"formula": "YZrCu", "space_group": "P4/nmm", "property": "Bader charges", "method": {"name": "r²SCAN, with Bader's analysis of the density", "program": "our DFT code", "known_error": "In our tests on over 100 crystals, our DFT code's and VASP's mean charges of an element differed by 0.01 e in the median, and by about 0.3 e at most, in perchlorates, where our DFT code's match a calculation with all the electrons."}, "notes": ["A Bader charge is not an oxidation state: in a salt it's usually smaller, and in an alloy it also counts how the atoms share the space.", "Our own script averages the atoms' charges, and gives any maximum of the density on a bond between two like atoms of a non-metal or metalloid to those atoms.", "Electrons between the atoms, as in an electride, count as an atom's unless the density has a maximum there."], "values": {"mean_charges_e": {"Y": 1.38, "Zr": 0.89, "Cu": -2.27}, "mean_basin_volumes_Å3": {"Y": 19.4, "Zr": 18.7, "Cu": 29.7}}, "structure": {"origin_choice": 2, "cell": {"a": 4.489, "c": 6.735}, "sites": [["Y", "2c", 0.25, 0.25, 0.3744], ["Zr", "2a", 0.75, 0.25, 0], ["Cu", "2c", 0.25, 0.25, 0.7747]], "relaxed_in": "r²SCAN", "starting_structure": "a calculated one from the Alexandria database"}, "ground_state": {"method": "r²SCAN", "program": "our DFT code", "energy_above_hull_meV_per_atom": 57, "magnetic_order": "none"}, "run_times": {"this_property": ["Our DFT code, r²SCAN single point with Bader charges (6 atoms, 640 k-points): 27 s on 4 vCPUs (Intel Xeon)."]}}